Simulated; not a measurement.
{"formula": "Ta2Ni3Ir3", "space_group": "Pmmm", "property": "Mössbauer parameters", "of": {"nucleus": "193Ir"}, "method": {"name": "r²SCAN", "program": "dft", "known_error": "These runs use's own PAW data, which differ from the ground state's."}, "notes": ["Spin–orbit coupling is left out, which can move the gradients at and beside Ta and Ir. In our tests it moved some heavy elements' by next to nothing, and Bi's in Bi₂Se₃ by over half."], "structure": {"cell": {"a": 3.711, "b": 3.823, "c": 7.635}, "sites": [["Ta", "2q", 0, 0, 0.2451], ["Ni", "1b", 0.5, 0, 0], ["Ni", "1e", 0, 0.5, 0], ["Ni", "1g", 0, 0.5, 0.5], ["Ir", "1d", 0.5, 0, 0.5], ["Ir", "2t", 0.5, 0.5, 0.2416]], "relaxed_in": "r²SCAN", "starting_structure": "a calculated one from the Alexandria database"}, "values": {"sites": {"Ir1": {"isomer_shift_mm_per_s": 0.64, "quadrupole_splitting_mm_per_s": 1.96, "Vzz_1e21_V_per_m2": 12.2, "asymmetry": 0.49, "Vzz_axis": "along a"}, "Ir2": {"isomer_shift_mm_per_s": 0.93, "quadrupole_splitting_mm_per_s": 1.59, "Vzz_1e21_V_per_m2": 10.2, "asymmetry": 0.2, "Vzz_axis": "along a"}}, "mean_isomer_shift_mm_per_s": 0.84}, "ground_state": {"method": "r²SCAN", "program": "dft", "energy_above_hull_meV_per_atom": 33, "magnetic_order": "none"}, "notes_on_the_results": {"notes": ["The parameters are for atoms at rest. Velocities are for the γ ray of 73 keV. The splitting has the sign of eQVzz, for the ground level's tabulated quadrupole moment Q of +751 mb (Stone, IAEA, INDC(NDS)-0833, 2021). A site's number counts its element's sites in the structure's order.", "By Löwdin's projections in the DFT code, Ir1's d orbitals hold 8.00 electrons, and dxy + dx²−y² − (dxz + dyz)/2 − dz² is −0.02, with z along the axis of Vzz; Ir2's d orbitals hold 8.01 electrons, and dxy + dx²−y² − (dxz + dyz)/2 − dz² is −0.01, with z along the axis of Vzz. These counts move charge from anions to cations, so they compare only between sites with like neighbours, and to about 0.03 electron. A positive imbalance makes Vzz more positive, but uneven p orbitals, which aren't counted, often outweigh it.", "The isomer shift is against Ir metal, from the density at the nucleus by a straight line that is fitted to the measured shifts of 7 sites. So few sites make the known error itself unsure, and five of them are complex ions, which we calculated in salts of our own choice."]}, "run_times": {"this_property": ["r²SCAN single point with electric field gradients (8 atoms, 3,584 k-points): 3.5 min on 4 vCPUs (Intel Xeon).", "r²SCAN single point with electric field gradients on a coarser k-mesh as a check (8 atoms, 1,716 k-points): 2.1 min on 4 vCPUs (Intel Xeon).", "r²SCAN single point (8 atoms, 800 k-points): 42 s on 4 vCPUs (AMD EPYC).", "Together these used 25 vCPU-minutes."]}}